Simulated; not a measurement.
{"reaction": "Pb(OiPr)4 → Pb(OiPr)3 + OiPr", "what": "Loss of OiPr from tetraisopropoxolead as a radical, in the gas", "ligands": {"OiPr": "isopropoxo"}, "about": "Each species is calculated as one uncharged molecule in vacuum, in its lowest form found, whatever its form in a real solid, liquid or vapour. Molecules are chosen to fill series, and some have never been made.", "series": ["Loss of OiPr from M(OiPr)4 as a radical, in the gas", "Loss of X from PbX4 as a radical, in the gas"], "method": {"program": "The DFT code, in Gaussian basis sets, with all electrons and scalar relativity (X2C).", "structures": "Shapes, conformers and spins were searched with the learned potential OrbMol-v2. The lowest few of each spin were then relaxed in PBE0-D3(BJ), which also gave the harmonic vibrations. That used x2c-TZVPPall on C and H, and the energies' basis on other atoms.", "energies": "Single points on those structures, each with a search for lower electronic states, in x2c-TZVPPall (quadruple zeta from K on) with added diffuse functions, and with no counterpoise correction. Open shells are unrestricted, and so is a singlet where that lowers it. Each species has the spin that is lowest in ωB97M-V, which is the main method. ωB97M(2) is a double hybrid.", "thermal_terms": "An ideal gas at 1 bar, of rigid rotors with PBE0-D3(BJ)'s unscaled harmonic vibrations. The entropy of modes under about 100 cm⁻¹ is damped by Grimme's formula. Only one conformer counts, so entropies and free energies of floppy molecules are rough. All the methods share these terms, and the spin–orbit shift.", "charges_and_bond_orders": "Intrinsic charges and spin populations come from the DFT code's own form of intrinsic atomic orbitals, and bond orders are Wiberg–Mayer indices in similar orbitals.", "spin_orbit_coupling": "Its shift is that of self-consistent two-component PBE0, in a triple-zeta basis with spin–orbit core potentials on heavy atoms. A light degenerate radical has its first-order lowering instead, and a free F, Cl or Br atom has its hydride's shift plus that lowering (an atom's from the DFT code's built-in PBE atom)."}, "check_against_measurements": "This reaction counts as unchecked, as the check had too few cases like it. On 36 measured main-group bond enthalpies (nearly all to H, halogens or alkyls, and none of them to Ga or In), ωB97M-V is off by a mean of 10 kJ/mol (3.1%), and passes the marks that were set beforehand.", "check_of_the_search": "Of 139 random reactions that were searched again, with 2.5 times the effort and other random starts, 0 of 263 species and 2 of 32 saddles came out over 4 kJ/mol lower. The largest fall in a barrier was 41 kJ/mol (13%). The reaction enthalpies moved by a mean of 0.1 kJ/mol (0.04%). That leaves out 1 whose repeat hadn't ended.", "products_less_reactants": {"enthalpy_at_298_K_kJ_per_mol": {"ωB97M-V": 205.3, "PBE0-D3(BJ)": 176.8, "r²SCAN-D4": 164.2, "ωB97M(2)": 215.6}, "agreement": "The 4 values agree on its sign. They span 51 kJ/mol, or 25% of ωB97M-V's.", "its_parts_kJ_per_mol": {"ωB97M-V electronic energy": 217.0, "spin–orbit shift": 0.1, "PBE0-D3(BJ) zero-point energy": -12.8, "heating to 298 K": 1.0}, "PBE0-D3(BJ)_entropy_at_298_K_J_per_mol_K": 208, "ωB97M-V_Gibbs_energy_at_1_bar_kJ_per_mol": {"298 K": 143, "500 K": 99, "700 K": 55}, "D3(BJ)_dispersion's_part_of_PBE0's_value_kJ_per_mol": 22.6}, "the_broken_bond_in_PBE0-D3(BJ)": {"ligand": "OiPr", "distances_Å": {"Pb–O": 2.069}, "bond_order": 0.7, "relaxed_force_constant_N_per_m": 235, "ligand's_intrinsic_charge_e": -0.39, "ligand's_Bader_charge_e": -0.5, "electronic_energy_to_part_the_unrelaxed_fragments_kJ_per_mol": 216, "their_relaxation_afterwards_kJ_per_mol": {"the rest": -25, "the ligand": -4}}, "ceilings_on_the_rate": {"method": "A rough ceiling, as no path was searched: the equilibrium constant, times the rate at which the two products would rejoin if every collision of hard spheres 5 Å across did so, and at most kT/h. A barrier to rejoining, a change of spin or the need to line up makes the real rate lower, perhaps by powers of ten. It's the forward rate alone, in the high-pressure limit, so a small molecule at a reactor's pressure can be far slower, and a surface far faster. The rates aren't checked against measurements, and an error of 10 kJ/mol changes one 8-fold at 300 °C. The methods share their entropies, whose error can be tenfold too, and isn't in the spread.", "200 °C": {"log10_of_the_rate_per_s": {"ωB97M-V": -1.8, "PBE0-D3(BJ)": 1.3, "r²SCAN-D4": 2.7, "ωB97M(2)": -3.0}, "spread_across_methods_in_powers_of_ten": 5.7, "in_ωB97M-V": {"set_by": "the products' parting", "ΔH_kJ_per_mol": 204, "log10_of_the_prefactor_of_exp(−ΔH/RT)_per_s": 20.7}}, "300 °C": {"log10_of_the_rate_per_s": {"ωB97M-V": 2.1, "PBE0-D3(BJ)": 4.7, "r²SCAN-D4": 5.9, "ωB97M(2)": 1.2}, "spread_across_methods_in_powers_of_ten": 4.7, "in_ωB97M-V": {"set_by": "the products' parting", "ΔH_kJ_per_mol": 203, "log10_of_the_prefactor_of_exp(−ΔH/RT)_per_s": 20.6}}, "400 °C": {"log10_of_the_rate_per_s": {"ωB97M-V": 4.9, "PBE0-D3(BJ)": 7.2, "r²SCAN-D4": 8.1, "ωB97M(2)": 4.1}, "spread_across_methods_in_powers_of_ten": 4.0, "in_ωB97M-V": {"set_by": "the products' parting", "ΔH_kJ_per_mol": 202, "log10_of_the_prefactor_of_exp(−ΔH/RT)_per_s": 20.6}}}, "species": [{"species": "Pb(OiPr)4", "name": "tetraisopropoxolead", "formula": "C12H28O4Pb", "spin": "singlet", "starts_relaxed": {"by the learned potential": 88, "by DFT, until clearly higher": 2}, "in_PBE0-D3(BJ)": {"bonds_to_the_centre": [{"ligand": "OiPr", "count": 4, "distances_Å": {"Pb–O": 2.069}, "bond_order": 0.7, "relaxed_force_constant_N_per_m": 235, "ligand's_intrinsic_charge_e": -0.39}], "angles_degrees": {"O–Pb–O": [108, 112]}, "centre's_charge_e": {"intrinsic": 1.55, "Bader": 2.02}, "dipole_moment_D": 0.02, "highest_filled_level_eV": -7.42, "orbital_gap_eV": 4.8, "zero_point_energy_kJ_per_mol": 1025.2, "entropy_at_298_K_J_per_mol_K": 683, "strongest_harmonic_infrared_bands_[cm⁻¹,km/mol]": [[989, 311], [1196, 282], [1335, 176], [3118, 132], [3133, 141]], "atoms_Å": "Pb 0.000 0.000 0.000; C 0.609 1.988 2.929; C 1.177 0.597 2.724; C 0.267 -0.481 3.279; O 1.509 0.368 1.367; H 0.456 2.193 3.991; H 1.292 2.739 2.529; H -0.354 2.084 2.421; H 2.145 0.531 3.242; H -0.725 -0.418 2.818; H 0.679 -1.472 3.085; H 0.131 -0.364 4.356; C -0.145 -2.753 -2.308; C 0.191 -2.905 -0.837; C 1.681 -2.814 -0.577; O -0.547 -1.995 -0.040; H 0.347 -3.528 -2.901; H -1.222 -2.835 -2.462; H 0.189 -1.779 -2.676; H -0.159 -3.889 -0.495; H 2.077 -1.861 -0.946; H 2.220 -3.610 -1.095; H 1.893 -2.888 0.490; C -3.436 -0.483 0.933; C -2.944 0.703 0.126; C -3.002 0.444 -1.367; O -1.655 1.116 0.545; H -4.470 -0.726 0.676; H -3.390 -0.261 2.000; H -2.819 -1.363 0.731; H -3.581 1.570 0.349; H -2.414 -0.445 -1.624; H -4.027 0.259 -1.694; H -2.606 1.294 -1.923; C 2.982 1.263 -1.566; C 1.579 1.613 -2.021; C 1.050 2.860 -1.341; O 0.698 0.513 -1.879; H 3.336 0.369 -2.080; H 2.998 1.077 -0.488; H 3.675 2.080 -1.780; H 1.594 1.793 -3.105; H 1.062 2.737 -0.252; H 1.671 3.727 -1.575; H 0.027 3.069 -1.655"}}, {"species": "Pb(OiPr)3", "name": "triisopropoxolead", "formula": "C9H21O3Pb", "spin": "doublet", "⟨S²⟩_in_ωB97M-V": 0.769, "starts_relaxed": {"by the learned potential": 72, "by DFT, until clearly higher": 2}, "in_PBE0-D3(BJ)": {"bonds_to_the_centre": [{"ligand": "OiPr", "count": 3, "distances_Å": {"Pb–O": 2.133}, "bond_order": 0.69, "relaxed_force_constant_N_per_m": 150, "ligand's_intrinsic_charge_e": -0.37}], "angles_degrees": {"O–Pb–O": [104]}, "centre's_charge_e": {"intrinsic": 1.11, "Bader": 1.47}, "centre's_intrinsic_spin_population": 0.24, "dipole_moment_D": 0.94, "highest_filled_level_eV": -6.78, "orbital_gap_eV": 2.4, "zero_point_energy_kJ_per_mol": 764.5, "entropy_at_298_K_J_per_mol_K": 591, "strongest_harmonic_infrared_bands_[cm⁻¹,km/mol]": [[1188, 176], [1324, 121], [1340, 181], [3119, 107], [3131, 110]], "atoms_Å": "Pb 0.000 0.000 0.000; C 2.522 -0.759 -2.188; C 2.129 -1.908 -1.270; C 3.095 -2.050 -0.108; O 0.802 -1.796 -0.825; H 3.510 -0.926 -2.621; H 1.801 -0.654 -3.001; H 2.563 0.175 -1.618; H 2.153 -2.832 -1.869; H 2.791 -2.875 0.538; H 3.109 -1.130 0.483; H 4.108 -2.246 -0.465; C -2.487 -2.291 0.537; C -1.677 -1.950 1.780; C -0.633 -3.011 2.075; O -1.101 -0.672 1.699; H -1.818 -2.409 -0.323; H -3.026 -3.231 0.668; H -3.212 -1.503 0.324; H -2.379 -1.894 2.626; H 0.057 -3.104 1.233; H -1.103 -3.983 2.245; H -0.063 -2.744 2.966; C 0.488 2.494 2.293; C 1.683 1.568 2.119; C 1.755 0.534 3.228; O 1.702 0.964 0.851; H -0.436 1.908 2.320; H 0.557 3.048 3.231; H 0.437 3.211 1.471; H 2.591 2.190 2.152; H 0.848 -0.075 3.232; H 1.851 1.016 4.204; H 2.614 -0.121 3.080"}}, {"species": "OiPr", "name": "isopropoxyl radical", "formula": "C3H7O", "smiles": "CC(C)[O]", "spin": "doublet", "⟨S²⟩_in_ωB97M-V": 0.754}], "run_times": ["search over shapes, conformers and spins, with the learned potential OrbMol-v2, 3 runs (11 to 45 atoms): 14 to 1,390 s each on 4 vCPUs (AMD EPYC).", "PBE0-D3(BJ) relaxations and vibrations, in the DFT code (45 atoms): 790 s on 32 vCPUs (AMD EPYC).", "single points in four functionals, with PBE0's charges and bond orders, in the DFT code (45 atoms): 265 s on 32 vCPUs (AMD EPYC).", "PBE0-D3(BJ) relaxations and vibrations, in the DFT code (34 atoms): 1,214 s on 16 vCPUs (AMD EPYC).", "single points in four functionals, with PBE0's charges and bond orders, in the DFT code (34 atoms): 265 s on 16 vCPUs (AMD EPYC).", "PBE0-D3(BJ) relaxations and vibrations, in the DFT code (11 atoms): 35 s on 4 vCPUs (AMD EPYC).", "single points in four functionals, with PBE0's charges and bond orders, in the DFT code (11 atoms): 49 s on 4 vCPUs (AMD EPYC).", "PBE0 single points without and with spin–orbit coupling, in the DFT code, 2 runs (34 to 45 atoms): 61 to 317 s each on 16 vCPUs (AMD EPYC).", "PBE0 single points without and with spin–orbit coupling, in the DFT code (11 atoms): 33 s on 4 vCPUs (AMD EPYC).", "PBE0-D3(BJ) single points of the two unrelaxed fragments, in the DFT code (34 atoms): 25 s on 16 vCPUs (AMD EPYC)."]}